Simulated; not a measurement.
{"formula": "SrPdAs", "space_group": "P6_3/mmc", "property": "surface energy and work function", "of": {"face": "(0 0 0 1)", "termination": "half a plane of Sr, with PdAs at 2.24 Å beneath it as cut"}, "method": {"name": "r²SCAN on a slab", "program": "dft", "known_error": "In our r²SCAN tests, work functions were 0.2 eV too low on average and up to 0.7 (37 faces of 16 crystals), and five elements' mean surface energies within 21% of measurement; compounds' are untested."}, "notes": ["The surface stress is rough: in our test on one face of a metal, it went from 0.8 to 1.9 N/m with the mesh and the thickness.", "The cut leaves half of one plane on each side, and a face that ends in a whole plane can have very different values.", "The cut breaks 18.9 Sr–As (3.34 Å) bonds per nm², for the two new faces together.", "The slab is bare and stoichiometric. A learned potential (PET-OMat) chose its cut and starting positions, from which r²SCAN relaxed it. A reconstruction may have been missed, and no other thickness was tried."], "structure": {"cell": {"a": 4.284, "c": 8.954}, "sites": [["Sr", "2a", 0, 0, 0], ["Pd", "2c", "1/3", "2/3", 0.25], ["As", "2d", "1/3", "2/3", 0.75]], "relaxed_in": "r²SCAN", "starting_structure": "a calculated one from the Materials Project", "slab": {"atoms": 24, "thickness_A": 17.9, "surface_cell": {"a": 4.28, "b": 7.42, "gamma": 90.0}}}, "values": {"surface_energy_J_per_m2": 1.11, "work_function_eV": 1.46, "tensile_surface_stress_averaged_over_directions_N_per_m": -0.5, "outer_atoms_move_out_from_slab_middle_A": {"Sr": -0.44}}, "ground_state": {"method": "r²SCAN", "program": "dft", "energy_above_hull_meV_per_atom": 0, "magnetic_order": "none"}, "run_times": {"this_property": ["The learned potential PET-OMat, first guess at the structure, which DFT may not use (6 atoms): 12 s on 4 vCPUs (Intel Xeon).", "The learned potential PET-OMat, screening and relaxations of candidate slabs, 3 runs (at most 112 atoms): from 17 s (1 face) to 3.0 min (13 faces) on 16 vCPUs, summing to 4.0 min.", "r²SCAN relaxation in a fixed cell, 4 runs (cell with vacuum): from 33 s to 84 s (both of those: 24 atoms, 45 k-points, 5 steps) on 16 vCPUs, summing to 3.4 min.", "r²SCAN single point, 4 runs (cell with vacuum): from 41 s to 59 s (both of those: 24 atoms, 91 k-points) on 16 vCPUs, summing to 3.3 min.", "r²SCAN single point, 3 runs: from 68 s (6 atoms, 1,638 k-points) to 2.0 min (6 atoms, 1,495 k-points) on 4 vCPUs, summing to 4.6 min.", "Together these used 3.2 vCPU-hours.", "These runs were for 4 cuts of its faces together."]}}